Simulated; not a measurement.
{"formula": "Tl2HfSe3", "space_group": "P2_1/m", "property": "point defect", "of": {"defect": "Gd on Hf's site"}, "method": {"name": "r²SCAN+rVV10 supercell at one k-point, searched from several starting structures in PBEsol, corrected for its size, and set against HSE06's band edges, with the 4f electrons of Gd held in the core, as many as Gd³⁺ has, but put in the valence for a final correction to the energy", "program": "VASP 6.6.1, with our DFT code for the band edges and the permittivity, and pydefect 0.10.1 for the correction", "known_error": "This sort of defect wasn't checked systematically, but donors' levels deeper than 0.1 eV were 0.4 eV from measured ones on average, and anion vacancies' 0.6 eV; any level at which the 4f shell of Gd gains or loses an electron is missing, and so is any charge that needs one; formation energies were 0.5 eV off for Schottky and Frenkel pairs, nearly all in halides, and a like calculation of neutral oxygen vacancies was 0.8 eV off. The correction for Gd's 4f electrons hasn't been checked against measurement."}, "notes": ["Charges from +1 to −1 were calculated, in a supercell of 48 atoms whose images lie 11.3 Å apart. There, at one mean-value k-point, away from Γ, VASP relaxed eight defect structures with PBEsol, and then, with r²SCAN+rVV10, the best at each charge that the defect held. A relaxation stops, often at its first step in the second functional, once it is predicted to gain under 4 meV more in the first or 8 meV in the second, and that gain is counted. One that runs out of steps may have up to 50 meV left. The size correction (after Kumagai and Oba) uses a static permittivity of 21 to 29 by axis.", "Only the nearest neighbours are listed, so longer bonds may be left out.", "The remaining notes are on the crystal's structure and ground state.", "Without spin–orbit coupling, a narrow gap in r²SCAN+rVV10 of a compound of Sb, Te, Hg or Tl can be too wide as well as too narrow.", "With spin–orbit coupling a gap in r²SCAN+rVV10 is usually too narrow, so it needn't be nearer the real one than the gap without."], "structure": {"cell": {"a": 8.146, "b": 3.882, "c": 10.623, "beta": 97.39}, "sites": [["Tl", "2e", 0.0639, 0.25, 0.1587], ["Tl", "2e", 0.7504, 0.25, 0.5038], ["Hf", "2e", 0.4101, 0.25, 0.8345], ["Se", "2e", 0.1307, 0.25, 0.69], ["Se", "2e", 0.4526, 0.25, 0.2891], ["Se", "2e", 0.6913, 0.25, 0.0139]], "relaxed_in": "r²SCAN+rVV10", "starting_structure": "a measured one from the Crystallography Open Database"}, "values": {"host_band_gap_eV": 1.02, "stable_charges": [0, -1], "transition_levels": [{"charges": "0/-1", "above_valence_band_eV": 0.01, "below_conduction_band_eV": 1.02, "kind": "shallow acceptor"}], "formation_energy_with_fermi_level_at_valence_band_top_eV": {"0": 0.11, "-1": 0.12}, "formation_energy_with_fermi_level_in_mid_gap_eV": -0.4, "growth_for_these_energies": {"favours_the_defect": "most", "chemical_potentials_from_elements_at_0_K_eV": {"Gd": -5.55, "Hf": -4.68}, "in_equilibrium_with": ["solid TlSe from the Materials Project", "solid TlGdSe₂ from the Materials Project"]}}, "ground_state": {"method": "r²SCAN+rVV10", "program": "our DFT code", "energy_above_hull_meV_per_atom": 0, "magnetic_order": "none"}, "notes_on_the_results": {"notes": ["Aligned by the mean electrostatic potential, HSE06's valence-band top lies 0.08 eV below r²SCAN+rVV10's, and its conduction-band bottom 0.20 eV above r²SCAN+rVV10's, whose gap is 0.75 eV with the supercell's settings. These values leave out spin–orbit coupling, which narrows the ground state's gap by 0.13 eV. Unless it is said below, a deep level stays put while those edges move, so its depth changes by that edge's shift.", "The level (0/−1) is shallow: no deeper state of its hole was found by a search that began in PBEsol, and a hydrogen-like model with a calculated band mass of 0.32 free-electron masses binds it by under 0.01 eV.", "At a charge of −1, it has 6 Se at 2.81 to 2.90 Å, where Hf had 6 Se at 2.58 to 2.78 Å.", "The 4f electrons of Gd are held in the core, so any band edge, level or trapping that they would bring is left out. But the competing phases have those electrons in the valence. So VASP repeated the finished supercell that way at a charge of −1, with the atoms held and seven more unpaired electrons, and likewise the ferromagnetic metal. That moved the formation energy by +0.17 eV at −1, which the energies here include. The change at −1 is taken to hold at a charge of 0 too, where Gd's own state is much the same.", "With the Fermi level less than 0.91 eV below the conduction-band bottom its energy is below zero, so it would form until it had pushed the Fermi level back."]}, "run_times": {"this_property": ["Our DFT code, r²SCAN single point, 2 runs (12 atoms): 16 s (30 k-points) and 35 s (120 k-points) on 4 vCPUs (AMD EPYC).", "Our DFT code, r²SCAN single point with band energies (12 atoms, 72 k-points, bands at 137 k-points): 18 s on 16 vCPUs (AMD EPYC).", "Our DFT code, r²SCAN single point with band energies (12 atoms, 72 k-points, bands at 28 k-points): 30 s on 4 vCPUs (AMD EPYC).", "Our DFT code, HSE06 single point with band energies (12 atoms, 48 k-points, bands at 1 k-point): 3.3 min on 16 vCPUs (AMD EPYC).", "Our DFT code, r²SCAN single point with band energies (12 atoms, 70 k-points, bands at 4 k-points): 19 s on 4 vCPUs (AMD EPYC).", "Our DFT code, r²SCAN DFPT Γ-point phonons, permittivity and Born charges with their ground state (12 atoms, 72 k-points, 270-point k-mesh for the density and further k-points of its own for the field's response): 11 s on one H100 GPU.", "pydefect, finite-size charge corrections, 8 runs: 2 to 3 s each on 4 vCPUs, summing to 17 s.", "Its runs, timed or not, include those on the perfect crystal, and any on an element, but not those behind its hull of competing phases."]}}